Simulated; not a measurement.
{"formula": "Ga3Al8", "space_group": "C2/m", "property": "optical response and colour of a metal", "method": {"name": "r²SCAN", "program": "dft", "known_error": "In our tests on 21 metals, its reflectance near 633 nm missed the measured one by 4 percentage points in the median, but by 19 to 28 in copper, TiN and AuAl₂, and in an earlier test by 38 in VN."}, "notes": ["The spectrum is that of independent particles, without local fields or spin–orbit coupling. The free electrons' damping isn't calculated, but taken as 0.1 eV. The transitions between bands are smeared by 0.1 eV, and their lifetimes, which would smooth peaks and dips, are left out.", "A reflectance is a flat surface's at normal incidence, and the colour is that of its mirror reflection in daylight. They and ε are means over polarisations. The film is free-standing and has that mean ε, and the sunlight is AM1.5G. The sphere is far smaller than the wavelength, and a value for a range is a mean over photon energy.", "The lowest plasmon is taken as the first energy at which ε₁ rises through zero with an ε₂ under 2, or under 5 if that zero is sharp. The strongest peak of energy loss can lie far higher. Over 8 eV ε₁ often grazes zero, so the plasmon can be many eV wide, and another zero could have counted. Its energy hasn't been tested against measurement."], "caution": "The crystal's structure or ground state is in some doubt; see the notes after the results.", "values": {"unscreened_plasma_energy_of_free_electrons_eV": 11.14, "least_unscreened_plasma_energy_over_polarisations_eV": 10.86, "polarisation_of_plasmon_and_onset": "none, as they are those of the mean ε", "lowest_plasmon_eV": 15.17, "interband_onset_eV": null, "reflectance_percent": {"450 nm": 92, "550 nm": 91, "633 nm": 90, "650 nm": 90}, "permittivity_at_633_nm": {"ε1": -61, "ε2": 29}, "interband_ε2": {"0.5 eV": 234, "0.75 eV": 77, "1 eV": 35, "1.25 eV": 28, "1.5 eV": 46, "2 eV": 26, "3 eV": 6.1, "5 eV": 1.2}, "plasmonic_quality_−ε1/ε2_at_633_nm": 2.1, "colour_CIELAB": {"L*": 96, "a*": 0, "b*": -1, "C*": 1}, "sunlight_absorbed_by_an_opaque_piece_percent": 9, "daylight_through_a_10_nm_film_percent": 7, "width_of_hyperbolic_range_eV": 0.0, "absorption_of_a_small_sphere_in_water_um2_per_um3": {"400 to 700 nm": 2.2, "700 to 1350 nm": 0.84}, "mean_interband_ε2_from_800_to_2500_nm": 65}, "structure": {"cell": {"a": 9.078, "b": 3.958, "c": 11.641, "beta": 121.57}, "sites": [["Ga", "2a", 0, 0, 0], ["Ga", "4i", 0.2613, 0, 0.8141], ["Al", "4i", 0.099, 0, 0.2746], ["Al", "4i", 0.1794, 0, 0.5435], ["Al", "4i", 0.3682, 0, 0.0916], ["Al", "4i", 0.4611, 0, 0.3654]], "relaxed_in": "r²SCAN", "starting_structure": "a calculated one from the Alexandria database"}, "ground_state": {"method": "r²SCAN", "program": "dft", "energy_above_hull_meV_per_atom": 54, "magnetic_order": "none"}, "notes_on_the_results": {"notes": ["The free electrons' plasma energy is 11.14 eV (11.3 at 3° from a, 11.2 along b and 10.9 nearly perpendicular to the ab plane). With the transitions between bands, the lowest plasmon lies at 15.17 eV, where the mean ε₁ rises through zero and ε₂, with the free electrons' part, is 0.04.", "Up to 8 eV, the mean ε₂ of the transitions between bands has a local peak of 50 at 1.6 eV. It is already over 1 at 0.3 eV, the lowest energy that is looked at, so no onset is given. A clear window, in which it stays under 1 just above the plasmon, is looked for only where the plasmon lies under 5 eV.", "At 633 nm, depending on the polarisation, the reflectance runs from 87 to 93%, a contrast of 6 points.", "The absorption of a small sphere of it in water has no strong, clear peak between 0.5 and 5 eV, but rises to 18 μm² per μm³ by 5 eV. The sphere's plasmon needs ε₁ near −3.5 and a small ε₂.", "The remaining notes are on the crystal's structure and ground state.", "The crystal's relaxation moved far from the starting structure."]}, "run_times": {"this_property": ["r²SCAN single point with independent-particle optics (11 atoms, 405 k-points, 89 bands, k·p interpolation between the k-points): 92 s on 16 vCPUs (AMD EPYC)."]}}